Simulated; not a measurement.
{"formula": "CdSc2Se4", "space_group": "Fd-3m", "property": "Bader charges", "method": {"name": "r²SCAN+rVV10, with Bader's analysis of the density", "program": "our DFT code", "known_error": "In our tests on over 100 crystals, our DFT code's and VASP's mean charges of an element differed by 0.01 e in the median, and by about 0.3 e at most, in perchlorates, where our DFT code's match a calculation with all the electrons."}, "notes": ["A Bader charge is not an oxidation state: in a salt it's usually smaller, and in an alloy it also counts how the atoms share the space.", "Our own script averages the atoms' charges, and gives any maximum of the density on a bond between two like atoms of a non-metal or metalloid to those atoms."], "caution": "The crystal's structure or ground state is in some doubt; see the notes after the results.", "structure": {"origin_choice": 2, "cell": {"a": 11.229}, "sites": [["Cd", "8a", 0.125, 0.125, 0.125], ["Sc", "16d", 0.5, 0.5, 0.5], ["Se", "32e", 0.2596, 0.2596, 0.2596]], "relaxed_in": "r²SCAN+rVV10", "starting_structure": "a calculated one from the Materials Project"}, "values": {"mean_charges_e": {"Cd": 0.87, "Sc": 1.82, "Se": -1.13}, "mean_basin_volumes_Å3": {"Cd": 21.8, "Sc": 10.8, "Se": 33.4}}, "ground_state": {"method": "r²SCAN+rVV10", "program": "our DFT code", "energy_above_hull_meV_per_atom": 0, "magnetic_order": "none"}, "notes_on_the_results": {"notes": ["The remaining notes are on the crystal's structure and ground state.", "At its size, the gap in r²SCAN+rVV10 is typically 20 to 40% too narrow, by our tests, and can be under half the real one."]}, "run_times": {"this_property": ["Our DFT code, r²SCAN+rVV10 single point with Bader charges (14 atoms, 5×5×5 k-mesh): 28 s on 4 vCPUs (AMD EPYC)."]}}